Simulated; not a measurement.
{"formula": "Zr2InC", "space_group": "P6_3/mmc", "property": "Seebeck coefficient against doping and temperature", "of": {"carriers": "electrons"}, "method": {"name": "Boltzmann equation at a constant relaxation time, on r²SCAN's bands with spin–orbit coupling", "program": "The DFT code and BoltzTraP2 26.3.1", "known_error": "In our tests on six undoped semimetals at 300 K, it had the wrong sign in four, and missed the measured coefficients by 9 to 177 μV/K. In later tests with the DFT code on ScAs and WSi₂, whose bands overlap by over 1 eV, it had the right signs, and missed their small coefficients by up to 7 μV/K. Our only test on a doped crystal whose bands overlap by over 0.1 eV in r²SCAN was Cu₃SbSe₄, which is really a semiconductor, and there it missed measured coefficients by up to 340 μV/K. Our checks add no k-points between the lines that a note describes, so a value can occasionally be off by several times what they show, above all where many bands cross near an edge, as in a supercell."}, "notes": ["Each mass is that of one parabolic band with as many electrons and the same conductivity or Seebeck coefficient. Those are of the electrons alone, and count the undoped crystal's own among them. The Seebeck mass is null where no such band was found.", "The values without an axis are for grains of all orientations side by side.", "While one sign of carrier conducts, the coefficient depends on how the relaxation time changes with energy, and not on its length. The second set of values has scattering in proportion to the density of states, which in doped crystals missed measurements by more, nearly always falling short, and sometimes had the wrong sign. Among undoped semimetals it had the measured sign in CoSi, NbP, NbAs, TaAs and ScAs, but on r²SCAN's bands not in Fe₂VAl.", "Doping only moves the Fermi level in the static crystal's bands, which is crude at 10²¹ per cm³. Phonon drag and polarons are left out, and whether the crystal can be so doped or so heated isn't calculated."], "caution": "Some of these results are doubtful; see the notes after them.", "structure": {"cell": {"a": 3.363, "c": 15.029}, "sites": [["Zr", "4f", "1/3", "2/3", 0.5824], ["In", "2c", "1/3", "2/3", 0.25], ["C", "2a", 0, 0, 0]], "relaxed_in": "r²SCAN", "starting_structure": "a calculated one from the Materials Project"}, "values": {"net_doping_per_cm3": [1e+18, 1e+19, 1e+20, 1e+21], "seebeck_coefficient_microvolt_per_K": {"300 K": [3, 3, 3, 3], "600 K": [8, 8, 8, 6], "900 K": [12, 12, 12, 10]}, "seebeck_coefficient_with_scattering_by_density_of_states_microvolt_per_K": {"300 K": [-2, -2, -2, -3], "600 K": [-5, -5, -4, -2], "900 K": [-6, -6, -5, -1]}, "seebeck_coefficient_by_axis_microvolt_per_K": {"a": {"300 K": [5, 5, 5, 4], "600 K": [10, 10, 10, 9], "900 K": [15, 15, 15, 14]}, "c": {"300 K": [-17, -17, -17, -12], "600 K": [-21, -21, -22, -23], "900 K": [-26, -26, -27, -32]}}, "conductivity_over_relaxation_time_1e18_per_ohm_m_s": {"300 K": [290, 290, 290, 290], "600 K": [300, 300, 290, 290], "900 K": [300, 300, 300, 290]}, "conductivity_over_relaxation_time_by_axis_1e18_per_ohm_m_s": {"a": {"300 K": [410, 410, 410, 390], "600 K": [410, 410, 410, 390], "900 K": [410, 410, 410, 400]}, "c": {"300 K": [61, 61, 62, 71], "600 K": [63, 63, 64, 71], "900 K": [66, 66, 67, 73]}}, "undoped_seebeck_coefficient_microvolt_per_K": {"300 K": 3, "600 K": 8, "900 K": 12}, "undoped_seebeck_coefficient_with_scattering_by_density_of_states_microvolt_per_K": {"300 K": -2, "600 K": -5, "900 K": -6}, "undoped_seebeck_coefficient_by_axis_microvolt_per_K": {"a": {"300 K": 5, "600 K": 10, "900 K": 15}, "c": {"300 K": -17, "600 K": -21, "900 K": -26}}, "undoped_conductivity_over_relaxation_time_1e18_per_ohm_m_s": {"300 K": 290, "600 K": 300, "900 K": 300}, "undoped_conductivity_over_relaxation_time_by_axis_1e18_per_ohm_m_s": {"a": {"300 K": 410, "600 K": 410, "900 K": 410}, "c": {"300 K": 61, "600 K": 63, "900 K": 66}}, "undoped_carriers_of_each_sign_per_cm3": {"300 K": 8.1e+21, "600 K": 8.1e+21, "900 K": 8.1e+21}, "fermi_level_above_the_conduction_band_bottom_eV": {"300 K": [0.96, 0.96, 0.96, 1.03], "600 K": [0.96, 0.96, 0.96, 1.03], "900 K": [0.96, 0.96, 0.97, 1.03]}, "conductivity_mass_in_electron_masses": {"300 K": [1.9, 1.9, 1.9, 1.9], "600 K": [1.9, 1.9, 1.9, 1.9], "900 K": [1.8, 1.8, 1.8, 1.9]}, "seebeck_mass_in_electron_masses": {"300 K": [null, null, null, null], "600 K": [null, null, null, null], "900 K": [null, null, null, 0.24]}, "overlap_of_these_bands_eV": 2.09}, "ground_state": {"method": "r²SCAN", "program": "dft", "energy_above_hull_meV_per_atom": 0, "magnetic_order": "none"}, "notes_on_the_results": {"notes": ["The undoped crystal's own electrons and holes change the coefficient by 10 μV/K or more up to 10²¹ per cm³ at 300 K, up to 10²¹ at 600 K and up to 10²¹ at 900 K, and the second set's often at heavier doping and lower temperature too. Those values, of which some even have their sign reversed, hang on the overlap, and on giving electrons and holes the same relaxation time. r²SCAN can close a real gap. HSE06 gives these bands no gap.", "The bands have an overlap of 2.09 eV, against an overlap of 2.07 eV without spin–orbit coupling. A narrow gap or an overlap can change much with the method, and these results with it.", "The sums count the calculated bands' states within 1.2 eV of the band edges, with BoltzTraP2's limit on the Fermi function's argument (fd._FD_XMAX) set to 60. For the second set, our script finds the mean squared velocity at each energy in bins of 0.005 meV, on up to eight randomly shifted k-meshes.", "BoltzTraP2 interpolated the bands from 2,222 k-points that symmetry leaves distinct, and misses further points in and around the overlap by about 4 meV. The crystal's lattice planes lie up to 15.0 Å apart, so each k-point near a band edge was put on a line of 12 across the zone, at right angles to those planes. As a check, the sums were repeated with lines of half as many, and with a Fourier series that is smoother from one line to the next, and on a coarser mesh of the interpolated bands, each time with other random shifts. That changes the given tables of Seebeck coefficients and conductivities by 4% or less, with a coefficient's size taken as at least 86 μV/K and at most 500. Any that it changes by over 5%, or doesn't give, is null, as is an axis's coefficient wherever its conductivity is. So is any mass or power factor that rests on one, or itself changes by over 10%, or whose best doping isn't settled.", "If the real crystal has a gap, even HSE06 may leave it too narrow or closed, since the structure was relaxed without one, which can move the bonds that set it.", "The undoped values hang on the overlap, and the coefficient above all on the assumption that electrons and holes have the same relaxation time. At 300, 600 and 900 K the two sets disagree even in its sign, so the bands alone don't settle it.", "No doping that was calculated gives the coefficient the carriers' own sign, so they have no power factor."]}, "run_times": {"this_property": ["r²SCAN+SOC single point with band energies, 4 runs (8 atoms, 432 k-points): from 14 s (bands at 32 k-points) to 36 s (bands at 256 k-points) on 16 vCPUs (AMD EPYC), summing to 1.7 min.", "r²SCAN+SOC single point with band energies, 7 runs (8 atoms, 432 k-points): from 83 s (bands at 217 k-points) to 3.5 min (bands at 218 k-points) on 4 vCPUs (Intel Xeon), summing to 15 min.", "BoltzTraP2, band interpolation and Boltzmann transport, 4 runs (8 atoms, 12 bands): from 1.8 min to 3.8 min (both of those: 2,222 irreducible k-points) on 4 vCPUs (AMD EPYC), summing to 12 min.", "Together these used 2.2 vCPU-hours."]}}